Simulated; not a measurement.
{"formula": "BaMgO2", "space_group": "P4/nmm", "property": "point defect", "of": {"defect": "Mn on Mg's site"}, "method": {"name": "r²SCAN supercell at one k-point, searched from several starting structures in PBEsol, relaxed in VASP, given its energies by single points in our DFT code, corrected for its size, and set against HSE06's band edges", "program": "VASP 6.6.1 for the supercells' structures, with our DFT code for their energies, our DFT code for the band edges and the permittivity, and pydefect 0.10.1 for the correction", "known_error": "Twenty-nine levels of Ti to Cu, nearly all in tetrahedral semiconductors, were 0.2 eV from measured ones on average, but both in gaps of over 3.5 eV were 0.8 too high; formation energies were 0.5 eV off for Schottky and Frenkel pairs, nearly all in halides, and a like calculation of neutral oxygen vacancies was 0.8 eV off. All those tests but the oxygen vacancies' had VASP's energies for the supercells, and not our DFT code's. The cells weren't relaxed again in our DFT code, which would usually change the energies only slightly. A capture's relaxation and emission peak are more sensitive to that."}, "notes": ["Charges from +3 to −1 were calculated, in a supercell of 64 atoms whose images lie 11.1 Å apart. There, at one mean-value k-point, away from Γ, VASP relaxed 30 defect structures with PBEsol, and then, with r²SCAN, the best at each charge that the defect held. A relaxation stops, often at its first step in the second functional, once it is predicted to gain under 4 meV more in the first or 8 meV in the second, and that gain is counted. One that runs out of steps may have up to 50 meV left. The size correction (after Kumagai and Oba) uses a static permittivity of 19.3 to 19.4 by axis.", "The remaining notes are on the crystal's structure and ground state.", "The gap in r²SCAN is typically 20 to 30% too narrow, by our tests."], "caution": "Some of these results are doubtful; see the notes after them.", "structure": {"origin_choice": 2, "cell": {"a": 3.935, "c": 7.799}, "sites": [["Ba", "2c", 0.25, 0.25, 0.3227], ["Mg", "2c", 0.25, 0.25, 0.921], ["O", "2a", 0.75, 0.25, 0], ["O", "2c", 0.25, 0.25, 0.6609]], "relaxed_in": "r²SCAN", "starting_structure": "a calculated one from the Alexandria database"}, "values": {"host_band_gap_eV": 4.19, "stable_charges": [3, 2, 1, 0], "transition_levels": [{"charges": "+3/+2", "above_valence_band_eV": 0.35, "below_conduction_band_eV": 3.83}, {"charges": "+2/+1", "above_valence_band_eV": 1.65, "below_conduction_band_eV": 2.54}, {"charges": "+1/0", "above_valence_band_eV": 3.08, "below_conduction_band_eV": 1.1}], "formation_energy_with_fermi_level_at_valence_band_top_eV": {"+3": -4.83, "+2": -4.48, "+1": -2.84, "0": 0.24}, "formation_energy_with_fermi_level_in_mid_gap_eV": -0.75, "growth_for_these_energies": {"favours_the_defect": "most", "chemical_potentials_from_elements_at_0_K_eV": {"Mn": -0.2, "Mg": -1.84}, "in_equilibrium_with": ["the phases into which the crystal would decompose, in its place", "solid BaO from the Materials Project", "solid MgO from the Materials Project", "solid Ba₂MnO₃ from the Materials Project"]}, "unpaired_electrons": {"+3": 2, "+2": 3, "+1": 4, "0": 5}, "capture_of_a_carrier": {"charge_before": 2, "captures": "electron", "zero_phonon_line_eV": 2.54, "relaxation_energy_eV": 1.33, "mean_phonon_energy_meV": 75, "huang_rhys_factor": 17.8, "classical_barrier_to_nonradiative_capture_eV": 0.28, "emission_peak_if_radiative_eV": 1.21, "emission_width_at_300_K_eV": 0.78}}, "ground_state": {"method": "r²SCAN", "program": "our DFT code", "energy_above_hull_meV_per_atom": 35, "magnetic_order": "none"}, "notes_on_the_results": {"notes": ["Aligned by the mean electrostatic potential, HSE06's valence-band top lies 0.80 eV below r²SCAN's, and its conduction-band bottom 0.25 eV above r²SCAN's, whose gap is 3.14 eV with the supercell's settings. Unless it is said below, a deep level stays put while those edges move, so its depth changes by that edge's shift.", "The formation energies and levels are from single points in our DFT code with r²SCAN, at the same k-point, on the structures that VASP relaxed: the perfect cell's and the defect's at charges of +3, +2, +1, 0 and −1. The elements' energies are our DFT code's too, as the chemical potentials are. The structures, the spins, the orbitals that decide which states count and the relaxation that follows a capture are VASP's. So are r²SCAN's own gap and band edges above, and the energy by which the perfect crystal traps a carrier, which therefore compares only roughly with the energies here.", "At a charge of +3, with two unpaired electrons and 87% of the atoms' spin on one Mn, it has 5 O at 1.71 to 1.90 Å, where Mg had 5 O at 2.03 to 2.06 Å. At a charge of +2, with three unpaired electrons and 94% of the atoms' spin on one Mn, it has 5 O at 1.79 to 1.90 Å, where Mg had 5 O at 2.03 to 2.06 Å. At a charge of +1, with four unpaired electrons and 94% of the atoms' spin on one Mn, it has 5 O at 1.95 to 2.10 Å, where Mg had 5 O at 2.03 to 2.06 Å. At a charge of 0, with five unpaired electrons and 93% of the atoms' spin on one Mn, it has 5 O at 2.06 to 2.14 Å, where Mg had 5 O at 2.03 to 2.06 Å.", "These energies put the crystal 35 meV per atom above its competing phases of other formulas, so it is taken as level with them, which narrows the chemical potentials' range or fixes them.", "At a charge of +2 the defect can capture an electron from the conduction-band bottom, which frees 2.54 eV. The atoms then move, by 2.0 amu^½ Å in mass-weighted distance, and give 1.33 eV to phonons, so the emission peaks at 1.21 eV. Of that relaxation, 0.44 eV is the correction for the cell's size, mostly for the ions' polarisation beyond it. The motion and its forces are only those within the cell. By the forces that set off that motion, the phonons' mean energy is 75 meV, and so the Huang–Rhys factor is 18. That makes the band 0.74 eV wide at half its height in the cold, and 0.78 eV at 300 K. The two states' parabolas cross 0.28 eV up, which is the classical barrier to capture without light. Any error in HSE06's gap passes into these energies. Stiff modes rule the phonons' mean energy, so the Huang–Rhys factor is a lower bound. This isn't the light of a transition within Mn's own d or f shells, which wasn't calculated. In our tests in GaN, this method's emission peaks were 0.15 to 0.9 eV too low.", "At a charge of +3 at least one starting structure didn't settle, or rearranged the whole cell, and is left out. Where Mn has a partly filled d or f shell, its levels are less sure, since r²SCAN misplaces such a shell.", "With the Fermi level at the valence-band top, the formation energy is 7.85 eV at a charge of −1. By these runs that charge is never stable, and in a larger cell the defect may not keep it.", "O₂ is taken as no richer than at 1000 K and 1 bar, and all else is at 0 K. With the Fermi level less than 2.84 eV above the valence-band top its energy is below zero, so it would form until it had pushed the Fermi level back.", "The level (+3/+2) lies inside r²SCAN's own valence band, and would leave the gap if it moved with that edge to HSE06's. By this method, the last hole at a charge of +3 is bound hardly more deeply, if at all, than one that traps itself in the perfect crystal, which gains 0.67 eV with its self-interaction avoided. So it may belong or pass to the host, and that charge may not be stable. Only the nearest neighbours are listed, so longer bonds may be left out. HSE06 often makes so wide a gap too narrow, by a few tenths of an eV or, in the widest, by over 2 eV, so levels may lie further from one edge or both than is given, and one just inside the true gap may be missed. The edges' error also passes into the formation energies of charged states, and of those with a shallow or localised carrier."]}, "run_times": {"this_property": ["Our DFT code, r²SCAN single point (8 atoms, 64 k-points): 3 s on 4 vCPUs (AMD EPYC).", "Our DFT code, HSE06 single point with band energies (8 atoms, 75 k-points, bands at 3 k-points): 34 s on 16 vCPUs (Intel Xeon).", "Our DFT code, r²SCAN single point with band energies (8 atoms, 144 k-points, bands at 4 k-points): 4 s on 4 vCPUs (AMD EPYC).", "Our DFT code, r²SCAN DFPT Γ-point phonons, permittivity and Born charges with their ground state (8 atoms, 64 k-points, further k-points of its own for the field's response): 36 s on 4 vCPUs (AMD EPYC).", "pydefect, finite-size charge corrections, 31 runs: 2 to 4 s each on 4 vCPUs, summing to 67 s.", "Our DFT code, r²SCAN single point, 6 runs (64 atoms, 1 k-point): from 32 s (charged cell) to 61 s (spin-polarised, charged cell) on 4 vCPUs (Intel Xeon), summing to 5.0 min.", "Its runs, timed or not, include those on the perfect crystal, and any on an element, but not those behind its hull of competing phases."]}}